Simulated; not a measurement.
{"formula": "C24H16N2", "space_group": "Cm", "property": "refractive index and optical absorption", "method": {"name": "r²SCAN+rVV10 by independent particles, moved to HSE06's gap, without excitons, local fields, phonons or spin–orbit coupling", "program": "dft", "known_error": "In our tests on three crystals of molecules or rare-gas atoms the refractive index was 6 to 9% too high, partly because their relaxed cells are denser than the measured ones."}, "notes": ["Local fields, which are strong in a molecule or a molecular ion, would lower the index most along its bonds, and can halve the birefringence.", "The onsets rest on HSE06's gap, which is too narrow in such crystals, and leave out excitons, which lower a real edge and so take back much of that error, or reverse it. In our two tests, that gap lay 0.3 and 0.4 eV above the measured edge of absorption.", "Coordinates of k are in the reciprocal axes of the conventional cell.", "The remaining notes are on the crystal's structure and ground state.", "In a crystal of molecules, the gap in r²SCAN+rVV10 was typically 35 to 45% narrower than by G₀W₀ in our tests."], "structure": {"cell": {"a": 8.63, "b": 24.317, "c": 3.8, "beta": 103.31}, "sites": [["C", "2a", 0, 0, 0], ["C", "2a", 0.2946, 0, 0.8251], ["C", "4b", 0.0171, 0.3322, 0.874], ["C", "4b", 0.0636, 0.4201, 0.1904], ["C", "4b", 0.0732, 0.0495, 0.9565], ["C", "4b", 0.1794, 0.3192, 0.0114], ["C", "4b", 0.2206, 0.4063, 0.3192], ["C", "4b", 0.2218, 0.0501, 0.8691], ["C", "4b", 0.2525, 0.1893, 0.5461], ["C", "4b", 0.2798, 0.3557, 0.2271], ["C", "4b", 0.2935, 0.1037, 0.8116], ["C", "4b", 0.4089, 0.2045, 0.659], ["C", "4b", 0.458, 0.1157, 0.9578], ["H", "2a", 0.4062, 0, 0.7404], ["H", "2a", 0.8856, 0, 0.0729], ["H", "4b", 0.0183, 0.4581, 0.2739], ["H", "4b", 0.0182, 0.0883, 0.9957], ["H", "4b", 0.1663, 0.217, 0.3825], ["H", "4b", 0.2232, 0.2798, 0.941], ["H", "4b", 0.2996, 0.4341, 0.4993], ["H", "4b", 0.4048, 0.3462, 0.3336], ["H", "4b", 0.449, 0.2444, 0.588], ["N", "4b", 0.1947, 0.1401, 0.6195]], "relaxed_in": "r²SCAN+rVV10", "starting_structure": "a measured one from the Crystallography Open Database"}, "values": {"refractive_index_at_long_wavelengths": 1.95, "electronic_permittivity": 3.82, "refractive_index_at_589_nm": 2.05, "refractive_index_at_589_nm_by_polarisation": {"at 8° from c": 1.71, "along b": 2.17, "nearly perpendicular to the bc plane": 2.25}, "birefringence_at_long_wavelengths": 0.46, "birefringence_at_589_nm": 0.536, "abbe_number": 12, "onset_of_direct_absorption_at_1_per_μm_eV": 3.73, "onset_above_band_gap_eV": 0.02, "onset_of_direct_absorption_at_10_per_μm_eV": 3.74, "direct_absorption_at_589_nm_per_μm": 0, "efficiency_of_an_ideal_solar_cell_0.5_μm_thick_by_direct_absorption_percent": 0.5}, "ground_state": {"method": "r²SCAN+rVV10", "program": "dft", "energy_above_hull_meV_per_atom": 182, "magnetic_order": "none"}, "notes_on_the_results": {"notes": ["Every transition is moved up by 0.66 eV, which makes the least direct gap 3.73 eV, as in HSE06. The band gap in HSE06 is 3.71 eV, and without phonons nothing is absorbed between the two.", "The transition across r²SCAN+rVV10's least direct gap, at the zone-boundary point k = (0, 0, 0.5), is weak: its Kane energy 2|p|²/m is 0.31 eV, as a mean over polarisations. The first transition at that point whose mean Kane energy is 1 eV or more lies 0.85 eV higher. But absorption is strong just above that gap, so the transition across the least direct gap doesn't describe the edge.", "Up to 11 eV, the mean ε₂, smoothed by 0.1 eV, has 5 peaks, of which the lowest in energy and the most prominent are 6.8 at 3.9 eV, 7.7 at 4.8 eV, 5.5 at 6.0 eV and 1.2 at 8.1 eV."]}, "run_times": {"this_property": ["HSE06 single point with band energies (42 atoms, 15 k-points, bands at 8 k-points): 27 s on 16 vCPUs (Intel Xeon).", "r²SCAN+rVV10 single point with independent-particle optics (42 atoms, 48 k-points, 159 bands, k·p interpolation between the k-points): 40 s on 16 vCPUs (Intel Xeon).", "r²SCAN+rVV10 single point with independent-particle optics (42 atoms, 48 k-points, 1 k-point for the optics, 58 empty bands): 49 s on 16 vCPUs (Intel Xeon).", "Together these used 31 vCPU-minutes."]}}